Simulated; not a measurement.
{"formula": "Cu2HgGeS4", "space_group": "I-42m", "property": "Seebeck coefficient against doping and temperature", "of": {"carriers": "holes"}, "method": {"name": "Boltzmann equation at a constant relaxation time, on r²SCAN's bands with spin–orbit coupling", "program": "The DFT code and BoltzTraP2 26.3.1", "known_error": "In our tests on 18 doped crystals with gaps under 1 eV in r²SCAN, it missed 76 measured coefficients by 24 μV/K in the median, and nine in ten by under 100."}, "notes": ["BoltzTraP2 interpolated the bands from 183 k-points that symmetry leaves distinct, and misses further points near the edges by about 1 meV.", "The undoped values hang on the gap, and the coefficient above all on the assumption that electrons and holes have the same relaxation time. At 300 K they hold only for a perfect crystal, since a real one's defects can outnumber so few carriers.", "Each mass is that of one parabolic band with as many holes and the same conductivity or Seebeck coefficient. Those are of the holes alone, and count the undoped crystal's own among them.", "The values without an axis are for grains of all orientations side by side.", "While one sign of carrier conducts, the coefficient depends on how the relaxation time changes with energy, and not on its length. The second set of values has scattering in proportion to the density of states, which in doped crystals missed measurements by more, nearly always falling short, and sometimes had the wrong sign.", "Doping only moves the Fermi level in the static crystal's bands, which is crude at 10²¹ per cm³. Phonon drag and polarons are left out, and whether the crystal can be so doped or so heated isn't calculated.", "The remaining notes are on the crystal's structure and ground state.", "The ground state's two gaps alone don't show whether spin–orbit coupling has inverted the bands.", "r²SCAN puts Cu's and Ag's filled d levels too high, so such a compound's gap is typically 0.6 to 1.1 eV too narrow, and can close."], "caution": "Some of these results are doubtful; see the notes after them.", "values": {"net_doping_per_cm3": [1e+18, 1e+19, 1e+20, 1e+21], "seebeck_coefficient_microvolt_per_K": {"300 K": [562, 374, 206, 73], "600 K": [-90, 408, 302, 134], "900 K": [-107, 33, 336, 179]}, "seebeck_coefficient_with_scattering_by_density_of_states_microvolt_per_K": {"300 K": [278, 216, 103, 39], "600 K": [-242, -295, 140, 72], "900 K": [-141, -180, -179, 85]}, "seebeck_coefficient_by_axis_microvolt_per_K": {"a": {"300 K": [568, 378, 207, 75], "600 K": [-82, 414, 306, 139], "900 K": [-104, 42, 343, 185]}, "c": {"300 K": [550, 365, 205, 69], "600 K": [-104, 394, 295, 124], "900 K": [-111, 14, 322, 164]}}, "conductivity_over_relaxation_time_1e18_per_ohm_m_s": {"300 K": [0.03, 0.29, 2.8, 27], "600 K": [0.2, 0.3, 2.7, 25], "900 K": [1.1, 0.85, 2.5, 23]}, "conductivity_over_relaxation_time_by_axis_1e18_per_ohm_m_s": {"a": {"300 K": [0.029, 0.29, 2.8, 27], "600 K": [0.19, 0.3, 2.7, 26], "900 K": [1.1, 0.85, 2.6, 24]}, "c": {"300 K": [0.031, 0.3, 2.8, 26], "600 K": [0.21, 0.3, 2.6, 24], "900 K": [1.1, 0.85, 2.4, 20]}}, "undoped_seebeck_coefficient_microvolt_per_K": {"300 K": -384, "600 K": -175, "900 K": -118}, "undoped_seebeck_coefficient_with_scattering_by_density_of_states_microvolt_per_K": {"300 K": -460, "600 K": -211, "900 K": -136}, "undoped_seebeck_coefficient_by_axis_microvolt_per_K": {"a": {"300 K": -380, "600 K": -172, "900 K": -116}, "c": {"300 K": -391, "600 K": -180, "900 K": -121}}, "undoped_conductivity_over_relaxation_time_1e18_per_ohm_m_s": {"300 K": 0.0051, "600 K": 0.25, "900 K": 1.1}, "undoped_conductivity_over_relaxation_time_by_axis_1e18_per_ohm_m_s": {"a": {"300 K": 0.0048, "600 K": 0.24, "900 K": 1.1}, "c": {"300 K": 0.0056, "600 K": 0.27, "900 K": 1.1}}, "undoped_carriers_of_each_sign_per_cm3": {"300 K": 1.7e+16, "600 K": 1.1e+18, "900 K": 6.2e+18}, "fermi_level_below_the_valence_band_top_eV": {"300 K": [-0.08, -0.02, 0.05, 0.18], "600 K": [-0.23, -0.13, -0.01, 0.16], "900 K": [-0.3, -0.25, -0.09, 0.12]}, "conductivity_mass_in_electron_masses": {"300 K": [0.95, 0.96, 1.0, 1.0], "600 K": [1.0, 1.0, 1.0, 1.1], "900 K": [1.1, 1.1, 1.2, 1.2]}, "seebeck_mass_in_electron_masses": {"300 K": [1.8, 1.8, 2.2, 2.5], "600 K": [2.4, 2.4, 2.4, 2.6], "900 K": [2.5, 2.5, 2.6, 2.7]}, "highest_power_factor_over_relaxation_time_1e10_W_per_m_K2_s": {"300 K": 16, "600 K": 45, "900 K": 72}, "doping_at_that_power_factor_per_cm3": {"300 K": 4e+20, "600 K": 1e+21, "900 K": 1e+21}, "seebeck_coefficient_at_that_power_factor_microvolt_per_K": {"300 K": 116, "600 K": 134, "900 K": 179}, "gap_of_these_bands_eV": 0.28}, "structure": {"cell": {"a": 5.507, "c": 10.494}, "sites": [["Cu", "4d", 0, 0.5, 0.25], ["Hg", "2a", 0, 0, 0], ["Ge", "2b", 0, 0, 0.5], ["S", "8i", 0.2251, 0.2251, 0.365]], "relaxed_in": "r²SCAN", "starting_structure": "a measured one from the Crystallography Open Database"}, "ground_state": {"method": "r²SCAN", "program": "dft", "energy_above_hull_meV_per_atom": 0, "magnetic_order": "none"}, "notes_on_the_results": {"notes": ["The undoped crystal's own electrons and holes change the coefficient by 10 μV/K or more up to 10¹⁹ per cm³ at 600 K and up to 10²⁰ at 900 K, and the second set's often at heavier doping and lower temperature too. Those values, of which some even have their sign reversed, hang on the gap, and on giving electrons and holes the same relaxation time. r²SCAN usually makes a gap too narrow. HSE06 gives these bands a gap of 1.09 eV.", "The bands have a gap of 0.28 eV, against a gap of 0.31 eV without spin–orbit coupling.", "Within 0.3 eV of their top, the valence bands have maxima at Γ (one valley), at Γ (one valley, 0.07 eV lower) and at Γ (one valley, 0.08 eV lower).", "The highest power factor is sought among the dopings of 10¹⁷ to 10²¹ per cm³ that give the coefficient the carriers' own sign, and leave the Fermi level within 0.5 eV of the gap. At 600 and 900 K it is still rising at one of those limits."]}, "run_times": {"this_property": ["r²SCAN+SOC single point with band energies, 4 runs (8 atoms, 147 k-points): from 10 s (bands at 12 k-points) to 50 s (bands at 30 k-points) on 16 vCPUs, summing to 2.1 min.", "BoltzTraP2, band interpolation and Boltzmann transport (8 atoms, 10 bands, 183 irreducible k-points): 9 s on 4 vCPUs (Intel Xeon).", "BoltzTraP2, band interpolation and search for valleys (8 atoms, 10 bands, 183 irreducible k-points): 10 s on 4 vCPUs (Intel Xeon).", "Together these used 36 vCPU-minutes."]}}